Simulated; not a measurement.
{"formula": "CaLaRh2", "space_group": "Fm-3m", "property": "relaxed structure and formation energy", "method": {"name": "r²SCAN", "program": "dft", "known_error": "On alloys and other crystals with few anions or none in our tests, it missed measured formation enthalpies by 0.05 eV per atom and volumes by 1.5% on average. Its competing phases and elements may have used any of our builds. Put on one zero, their energies agreed within 0.13 meV per atom in nine of ten, but about one magnetic run in fifty ended in another state."}, "notes": ["A learned potential took the relaxation's first steps, and DFT finished it. No distortion of lower symmetry was looked for, except any that an order of spins or orbitals brings, so the crystal may be unstable against one.", "The hull is built from a list of measured and predicted phases of these elements, in the same method. Most of those were relaxed by a learned potential and then loosely by DFT, which in a few left the potential's cell as it was.", "In our tests the cohesive energies of 22 transition metals missed by 0.4 eV per atom on average, and a compound carries its elements' errors in proportion.", "The states at the Fermi level are averaged over about 0.1 eV.", "The formation energy is relative to fcc Ca, double hcp La and fcc Rh.", "Our list of phases has no other structure of this formula, so none was compared."], "structure": {"cell": {"a": 6.974}, "sites": [["Ca", "4a", 0, 0, 0], ["La", "4b", 0.5, 0.5, 0.5], ["Rh", "8c", 0.25, 0.25, 0.25]], "relaxed_in": "r²SCAN", "before_relaxation": {"source": "a calculated one from the Alexandria database", "space_group": "Fm-3m", "cell": {"a": 7.014}, "sites": [["Ca", "4a", 0, 0, 0], ["La", "4b", 0.5, 0.5, 0.5], ["Rh", "8c", 0.25, 0.25, 0.25]]}}, "values": {"formation_energy_eV_per_atom": -0.521, "energy_above_hull_meV_per_atom": 87, "cohesive_energy_eV_per_atom": 4.74, "band_gap_eV": 0.0, "states_at_fermi_level_per_eV_per_atom": 0.46, "unenhanced_sommerfeld_coefficient_mJ_per_K2_per_mol_of_atoms": 1.09, "density_g_per_cm3": 7.54, "volume_Å3_per_atom": 21.2, "magnetic_order": "none", "dimensions_of_bonding": 3, "is_polar": false, "nearest_neighbours_Å": {"Ca–Rh": 3.02, "La–Rh": 3.02}, "neighbours": {"Ca": "8 Rh at 3.02 Å and 6 La at 3.49 Å", "La": "8 Rh at 3.02 Å and 6 Ca at 3.49 Å", "Rh": "4 Ca at 3.02 Å, 4 La at 3.02 Å and 6 Rh at 3.49 Å"}, "lowest_mixture_of_other_formulas": [{"formula": "CaLa3Rh8", "space_group": "R3m", "share_of_atoms": 0.391, "formation_energy_eV_per_atom": -0.662, "structure_is_from": "Alexandria"}, {"formula": "Ca5Rh2", "space_group": "C2/c", "share_of_atoms": 0.304, "formation_energy_eV_per_atom": -0.333, "structure_is_from": "Alexandria"}, {"formula": "LaRh", "space_group": "P6_3/mmc", "share_of_atoms": 0.304, "formation_energy_eV_per_atom": -0.812, "structure_is_from": "Alexandria"}], "energy_above_that_mixture_meV_per_atom": 87}, "notes_on_the_results": {"notes": ["The relaxed crystal is itself among the listed phases, one built by analogy.", "No lower state came from starting with parallel spins."]}, "run_times": {"relaxation_and_ground_state": ["The learned potential PET-MAD, first guess at the structure, which DFT may not use (4 atoms): 11 s on 4 vCPUs (Intel Xeon).", "r²SCAN single point, 4 runs (4 atoms): from 5 s (7×7×7 k-mesh, light settings) to 8 s (7×7×7 k-mesh, spin-polarised, light settings) on 4 vCPUs (Intel Xeon), summing to 27 s.", "r²SCAN relaxation, 2 runs (4 atoms): 9 s (8×8×8 k-mesh, 5 steps) and 21 s (14×14×14 k-mesh, 4 steps) on 4 vCPUs (Intel Xeon).", "r²SCAN single point with band energies (4 atoms, 8×8×8 k-mesh, bands at 96 k-points): 11 s on 4 vCPUs (Intel Xeon).", "Together these used 5.3 vCPU-minutes."]}}